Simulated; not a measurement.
{"formula": "Mg2Rh2Al", "space_group": "P4/mbm", "property": "electric field gradients and quadrupole couplings", "method": {"name": "r²SCAN", "program": "dft", "known_error": "In our tests on 74 crystals, 83 quadrupole couplings of various elements lay typically 10% from the measured ones, and within 25% four times in five, though small ones can be far off."}, "notes": ["The gradients are for atoms at rest. Vzz is the tensor's principal value of largest size. A coupling is the size of eQVzz/h, for the isotope's tabulated quadrupole moment Q (Stone, IAEA, INDC(NDS)-0833, 2021)."], "caution": "Some of these results are doubtful; see the notes after them.", "structure": {"cell": {"a": 6.301, "c": 4.121}, "sites": [["Mg", "4g", 0.1639, 0.6639, 0], ["Rh", "4h", 0.3558, 0.8558, 0.5], ["Al", "2b", 0, 0, 0.5]], "relaxed_in": "r²SCAN", "starting_structure": "a calculated one from the Alexandria database"}, "values": {"sites": {"Mg": {"Vzz_1e21_V_per_m2": 2.01, "asymmetry": 0.93, "isotope": "25Mg", "quadrupole_coupling_size_MHz": 9.67, "highest_NQR_line_MHz": 2.59}, "Rh": {"Vzz_1e21_V_per_m2": 3.9, "asymmetry": 0.35}, "Al": {"Vzz_1e21_V_per_m2": 5.64, "asymmetry": 0.0, "Vzz_axis": "along c", "isotope": "27Al", "quadrupole_coupling_size_MHz": 20.0, "highest_NQR_line_MHz": 6.0}}}, "ground_state": {"method": "r²SCAN", "program": "dft", "energy_above_hull_meV_per_atom": 94, "magnetic_order": "none"}, "notes_on_the_results": {"notes": ["By Löwdin's projections, Al's p orbital along the axis of Vzz holds 0.72 electrons, and the two across it 0.91 each on average. These counts move charge from anions to cations, so they compare only between sites with like neighbours, and to about 0.03 electron. In our tests an imbalance of under 0.2 electron followed the gradient poorly.", "At Mg and Rh, a coarser mesh of k-points may change the gradient by up to a quarter, or by 0.04 × 10²¹ V/m² where it is small.", "Where the asymmetry is near 1, Vzz's sign and axis say little."]}, "run_times": {"this_property": ["r²SCAN single point with electric field gradients (10 atoms, 2,268 k-points): 15 s on 16 vCPUs (AMD EPYC).", "r²SCAN single point with electric field gradients (10 atoms, 1,078 k-points): 32 s on 4 vCPUs (Intel Xeon).", "r²SCAN single point (10 atoms, 512 k-points): 32 s on 4 vCPUs (Intel Xeon).", "Together these used 8.3 vCPU-minutes."]}}